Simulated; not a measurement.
{"formula": "Ti5Fe4Co", "space_group": "P4/mmm", "property": "orbital make-up of the electronic states", "method": {"name": "r²SCAN, with Löwdin's projections of the states", "program": "our DFT code", "known_error": "In our tests on 61 crystals, our DFT code and VASP agreed within 0.05 eV on a centre and 1 point on a share nine times in ten, but another choice of orbitals often changes a share by 10 to 60% of itself, and typically moves a centre by 0.1 eV, or by 0.3 for an early metal's d and 0.7 for a metal's p."}, "notes": ["Our DFT code projects the states on free atoms' orbitals, made orthogonal by Löwdin's method, and our own script averages over energy, so counts and shares are approximate.", "A shell's centre is the mean energy of the middle 80% of its filled states, over all its element's atoms, and its marks are the means around their 10% and 90% points. Its count includes its share of the bonds, so a formally empty shell has one too.", "Energies are from the Fermi level, and states are counted down to −12 eV, or −17 for Ti 3d. A shell may have gaps between its marks, so its centre is a mean and needn't be a level. Weight in a distant band can pull a mark far out, and the centre too.", "Densities of states are of both spins, and are converged to about 5%, except beside narrow peaks and in dips. Those at the Fermi level are averaged over about 0.1 eV, so beside a steep edge they take in its tail.", "The rest of the states lies in shells that aren't named, such as most elements' outer s, or in no orbital, as between the atoms. Most metals' empty p shells aren't projected on, so their neighbours' counts and shares take in part of that weight.", "The remaining notes are on the crystal's structure and ground state.", "r²SCAN puts the magnetic metals Cr, Fe and Co too low in energy beside many of their compounds, so one that has been made can seem unstable, most of all where that element is among its competing phases.", "r²SCAN can give a metal moments that are too large, or that the real one lacks, and can choose the wrong order."], "caution": "The crystal's structure or ground state is in some doubt; see the notes after the results.", "values": {"filled_shells": {"Ti 3d": {"electrons_per_atom": 2.9, "centre_eV": -2.28, "lower_mark_eV": -3.9, "upper_mark_eV": -0.9}, "Fe 3d": {"electrons_per_atom": 7.0, "centre_eV": -1.93, "lower_mark_eV": -3.3, "upper_mark_eV": -0.9}, "Co 3d": {"electrons_per_atom": 7.8, "centre_eV": -2.5, "lower_mark_eV": -3.8, "upper_mark_eV": -1.2}}, "states_at_the_fermi_level_per_eV_per_atom": 0.42, "mean_states_per_eV_per_atom_in_ranges_from_the_fermi_level": {"−1.5 to 0 eV": 1.08, "−0.3 to 0 eV": 0.39, "0 to 0.3 eV": 0.43, "0 to 1.5 eV": 1.09}, "shares_at_the_fermi_level_percent": {"Ti 3d": 38, "Fe 3d": 34, "Co 3d": 7, "the rest": 21}, "states_at_the_fermi_level_per_eV_per_atom_of_its_element": {"Ti 3d": 0.32, "Fe 3d": 0.36, "Co 3d": 0.28}}, "structure": {"cell": {"a": 2.946, "c": 14.914}, "sites": [["Ti", "1a", 0, 0, 0], ["Ti", "2g", 0, 0, 0.1983], ["Ti", "2g", 0, 0, 0.3972], ["Fe", "2h", 0.5, 0.5, 0.099], ["Fe", "2h", 0.5, 0.5, 0.2986], ["Co", "1d", 0.5, 0.5, 0.5]], "relaxed_in": "r²SCAN", "starting_structure": "a calculated one from the Alexandria database"}, "ground_state": {"method": "r²SCAN", "program": "our DFT code", "energy_above_hull_meV_per_atom": 10, "magnetic_order": "ferromagnetic", "kind_of_order_is_decided_in_this_method": false}, "notes_on_the_results": {"notes": ["Within 1.5 eV of the Fermi level the density of states, per eV and atom and averaged over about 0.1 eV, is highest (2.35) at +1.40 eV. Within 1.5 eV of the Fermi level it is lowest (0.37) at −0.30 eV.", "The remaining notes are on the crystal's structure and ground state.", "The magnetic order is undecided, since the lowest states are too close to rank with confidence."]}, "run_times": {"this_property": ["Our DFT code, r²SCAN single point with density of states, 2 runs (10 atoms, 2,420-point k-mesh for the density of states, spin-polarised): 63 s (432 k-points) and 2.3 min (1,296 k-points) on 16 vCPUs (AMD EPYC)."]}}